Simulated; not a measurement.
{"formula": "NaBe2(BO3)F2", "space_group": "C2", "property": "dielectric response", "method": {"name": "r²SCAN perturbation theory, at 0 K", "program": "dft", "known_error": "In our tests against measurements, in r²SCAN, electronic permittivities of main-group and closed-shell compounds were typically 4% too high (65 crystals)."}, "notes": ["The indices and the reflectance, at normal incidence, hold well below the gap and above the vibrations, and the polarisability is by Clausius and Mossotti's relation. A single permittivity is a mean over directions, and the single index and the reflectance follow from the mean electronic permittivity. The principal indices are listed lowest first, and the birefringence is their spread.", "Tensors have x along a and y in the plane of a and b, and a Born tensor is that of the atom at its site's listed position, with a row for each direction of the field. An element's sites are numbered in the structure's order.", "The listed frequencies are harmonic, at Γ and transverse, with each degenerate set given once, and a negative one is imaginary. Stability away from Γ wasn't calculated.", "The remaining notes are on the crystal's structure and ground state.", "The gap in r²SCAN is typically 20 to 30% too narrow, by our tests."], "values": {"static_permittivity": null, "electronic_permittivity": 2.13, "ionic_permittivity": null, "refractive_index": 1.46, "principal_refractive_indices": [1.401, 1.487, 1.488], "birefringence": 0.088, "reflectance_below_the_gap": 0.035, "electronic_polarisability_Å3_per_formula_unit": 6.15, "static_permittivity_tensor": null, "electronic_permittivity_tensor": [[2.0, 0, -0.09], [0, 2.21, 0], [-0.09, 0, 2.17]], "born_charges_e": [{"site": "Na1", "mean": 1.11, "tensor": [[1.15, 0, 0.07], [0, 1.06, 0], [0.04, 0, 1.1]]}, {"site": "Na2", "mean": 1.11, "tensor": [[1.19, 0, 0.03], [0, 1.02, 0], [0.07, 0, 1.11]]}, {"site": "Na3", "mean": 1.12, "tensor": [[1.16, 0, 0.1], [0, 1.09, 0], [0.05, 0, 1.09]]}, {"site": "Na4", "mean": 1.12, "tensor": [[1.22, 0, 0.05], [0, 1.01, 0], [0.05, 0, 1.13]]}, {"site": "Be1", "mean": 1.81, "tensor": [[1.68, -0.02, -0.13], [-0.01, 1.91, -0.14], [-0.1, 0.16, 1.84]]}, {"site": "Be2", "mean": 1.8, "tensor": [[1.62, -0.12, -0.16], [0.08, 1.91, -0.11], [-0.08, 0.1, 1.86]]}, {"site": "Be3", "mean": 1.77, "tensor": [[1.55, -0.05, -0.15], [0.14, 1.93, -0.1], [-0.13, 0.12, 1.84]]}, {"site": "Be4", "mean": 1.76, "tensor": [[1.55, -0.06, -0.13], [0.02, 1.91, -0.14], [-0.2, 0.13, 1.84]]}, {"site": "B1", "mean": 2.02, "tensor": [[1.04, 0.22, -0.67], [0.27, 2.63, 0.14], [-0.66, 0.09, 2.39]]}, {"site": "B2", "mean": 2.05, "tensor": [[1.15, -0.04, -0.78], [-0.07, 2.7, -0.01], [-0.82, -0.04, 2.28]]}, {"site": "O1", "mean": -1.57, "tensor": [[-1.1, -0.02, 0.51], [-0.01, -1.79, -0.38], [0.53, -0.34, -1.81]]}, {"site": "O2", "mean": -1.57, "tensor": [[-1.05, 0.02, 0.53], [0.06, -1.75, 0.3], [0.49, 0.34, -1.9]]}, {"site": "O3", "mean": -1.58, "tensor": [[-1.21, 0.05, 0.54], [0.12, -1.68, 0.37], [0.51, 0.33, -1.85]]}, {"site": "O4", "mean": -1.57, "tensor": [[-0.78, 0.02, 0.2], [-0.02, -2.34, 0.03], [0.21, 0.02, -1.6]]}, {"site": "O5", "mean": -1.58, "tensor": [[-0.88, -0.23, 0.14], [-0.34, -2.26, -0.09], [0.13, -0.02, -1.62]]}, {"site": "O6", "mean": -1.58, "tensor": [[-1.14, 0.06, 0.6], [0.12, -1.82, -0.28], [0.64, -0.29, -1.78]]}, {"site": "F1", "mean": -1.01, "tensor": [[-1.3, -0.12, -0.11], [-0.11, -0.82, -0.02], [-0.11, -0.08, -0.89]]}, {"site": "F2", "mean": -1.01, "tensor": [[-1.27, 0.15, -0.12], [0.12, -0.85, 0.07], [-0.13, 0.04, -0.9]]}, {"site": "F3", "mean": -0.99, "tensor": [[-1.11, 0.08, -0.19], [0.05, -0.9, 0.08], [-0.19, 0.03, -0.96]]}, {"site": "F4", "mean": -0.98, "tensor": [[-1.1, -0.05, -0.2], [-0.08, -0.9, -0.04], [-0.19, -0.08, -0.96]]}], "infrared_active_frequencies_cm-1": [-41, 49, 68, 71, 84, 85, 92, 102, 106, 111, 115, 124, 133, 141, 152, 164, 176, 176, 186, 188, 192, 213, 218, 224, 234, 238, 239, 246, 249, 249, 259, 265, 271, 281, 289, 294, 305, 331, 343, 346, 347, 360, 368, 374, 376, 383, 403, 407, 409, 414, 449, 452, 455, 462, 465, 490, 530, 558, 564, 601, 644, 649, 655, 662, 669, 673, 686, 691, 718, 720, 736, 748, 750, 761, 768, 774, 784, 787, 806, 820, 822, 830, 832, 839, 854, 857, 870, 874, 875, 876, 885, 902, 907, 992, 1053, 1063, 1070, 1302, 1308, 1360, 1362, 1364, 1382, 1413, 1424], "permittivity_that_each_adds": null, "other_optical_frequencies_cm-1": [], "highest_polar_longitudinal_frequency_cm-1": 1426}, "structure": {"cell": {"a": 12.523, "b": 8.674, "c": 7.582, "beta": 113.76}, "sites": [["Na", "2a", 0, 0, 0], ["Na", "2a", 0, 0.3972, 0], ["Na", "2b", 0, 0.263, 0.5], ["Na", "2b", 0, 0.8555, 0.5], ["Be", "4c", 0.1805, 0.4866, 0.7985], ["Be", "4c", 0.188, 0.7652, 0.3004], ["Be", "4c", 0.2163, 0.0172, 0.8048], ["Be", "4c", 0.2237, 0.2348, 0.3047], ["B", "4c", 0.2104, 0.7539, 0.9749], ["B", "4c", 0.2258, 0.4958, 0.4844], ["O", "4c", 0.1993, 0.6751, 0.8118], ["O", "4c", 0.2048, 0.6739, 0.1268], ["O", "4c", 0.2205, 0.4139, 0.6354], ["O", "4c", 0.2244, 0.6529, 0.4859], ["O", "4c", 0.2328, 0.9099, 0.991], ["O", "4c", 0.2381, 0.4198, 0.3351], ["F", "4c", 0.0543, 0.4416, 0.7532], ["F", "4c", 0.0642, 0.8259, 0.247], ["F", "4c", 0.0888, 0.0594, 0.6938], ["F", "4c", 0.0963, 0.196, 0.1872]], "relaxed_in": "r²SCAN", "starting_structure": "a measured one from the Crystallography Open Database"}, "ground_state": {"method": "r²SCAN", "program": "dft", "energy_above_hull_meV_per_atom": 6, "magnetic_order": "none"}, "notes_on_the_results": {"notes": ["The static permittivity is too unsure to count as a result. A vibration at Γ is imaginary, at 41i cm⁻¹, so in r²SCAN the crystal would distort, unless zero-point motion or heat holds it. The ions' response holds only at a minimum. Moving the atoms along the vibration at 41i cm⁻¹ would lower the space group to P1. From the electrons and the real vibrations alone, the static permittivity would be 4.87 along b, and from 4.95 to 12.3 in the plane of a and c, with a mean of 7.37.", "The lowest optical vibration's kinetic energy is 55% Na, 31% F and 10% O, and the highest one's 70% B and 27% O.", "By site, the lowest vibration's kinetic energy is 35% Na1, 18% Na3, 12% F3 and 11% F4."]}, "run_times": {"this_property": ["r²SCAN DFPT Γ-point phonons, permittivity and Born charges with their ground state (36 atoms, 24 k-points, further k-points of its own for the field's response): 2.6 min on 16 vCPUs (Intel Xeon)."]}}